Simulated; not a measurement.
{"series": "Responses to fields and strains: AlN with 2n Mg on cation sites and n V on cation sites, in a cell of 48 formula units, stress-free", "what_changes": "the number n", "about": "These values are gathered from the members' own records, and the series may have further members that aren't given here. A pair of members is compared in the methods that have both. The methods disagree on it if two put it in opposite orders, each by more than any stated margin, and it's otherwise too close to tell if one is within that margin. Signs are counted likewise. A percentage is null where the mean size is within the margin. Agreement between methods doesn't show that they're right.", "quantities": [{"quantity": "the wurtzite phase's static permittivity along c", "methods_and_checks": ["DFT, for one domain at 0 K, from structures that the learned potential PET-MAD proposed. Each functional has its own relaxations. Against measurements, the static permittivity of stress-free cells in r²SCAN+rVV10 had errors of −35 to +15% (9 values) in AlN and its alloys."], "members": [{"member": "n = 0 (Al48N48)", "r²SCAN+rVV10": 9.15, "r²SCAN": 9.17, "PBEsol": 9.79, "LDA": 9.53, "HSE06": 9.15}, {"member": "n = 1 (Al45Mg2VN48)", "r²SCAN+rVV10": 9.79, "r²SCAN": 9.82, "PBEsol": 10.54, "LDA": 10.27, "HSE06": 9.76}, {"member": "n = 2 (Al42Mg4V2N48)", "r²SCAN+rVV10": 10.09, "r²SCAN": 10.12, "PBEsol": 10.89, "LDA": 10.6, "HSE06": 10.04}, {"member": "n = 4 (Al36Mg8V4N48)", "r²SCAN+rVV10": 10.94, "r²SCAN": 10.98, "PBEsol": 11.9, "LDA": 11.61, "HSE06": 10.82}, {"member": "n = 6 (Al30Mg12V6N48)", "note": "Its own record lists a doubt. In r²SCAN+rVV10, r²SCAN, PBEsol and LDA the wurtzite phase's gap is under 0.6 eV, where a functional's error in the gap can weigh heavily on the responses.", "r²SCAN+rVV10": 12.76, "r²SCAN": 12.8, "PBEsol": 14.11, "LDA": 13.85, "HSE06": 12.38}, {"member": "n = 8 (Al24Mg16V8N48)", "note": "Its own record lists a doubt. In PBEsol and LDA the wurtzite phase's gap is under 0.6 eV, where a functional's error in the gap can weigh heavily on the responses.", "r²SCAN+rVV10": 13.63, "r²SCAN": 13.56, "PBEsol": 15.62, "LDA": 15.64, "HSE06": 13.23}], "agreement": {"margin": 0.05, "all methods": {"on_each_member's_sign": {"agree": 6, "disagree": 0}, "on_each_pair's_order": {"agree": 15, "disagree": 0}}, "r²SCAN against r²SCAN+rVV10": {"on_each_member's_sign": {"agree": 6, "disagree": 0}, "on_each_pair's_order": {"agree": 15, "disagree": 0}, "mean_difference": 0.015, "mean_absolute_difference_as_percent_of_the_mean_size": 0.3, "mean_absolute_difference_in_changes_between_members_as_percent_of_their_mean_size": 1.9}, "PBEsol against r²SCAN+rVV10": {"on_each_member's_sign": {"agree": 6, "disagree": 0}, "on_each_pair's_order": {"agree": 15, "disagree": 0}, "mean_difference": 1.08, "mean_absolute_difference_as_percent_of_the_mean_size": 9.8, "mean_absolute_difference_in_changes_between_members_as_percent_of_their_mean_size": 27.1}, "LDA against r²SCAN+rVV10": {"on_each_member's_sign": {"agree": 6, "disagree": 0}, "on_each_pair's_order": {"agree": 15, "disagree": 0}, "mean_difference": 0.857, "mean_absolute_difference_as_percent_of_the_mean_size": 7.7, "mean_absolute_difference_in_changes_between_members_as_percent_of_their_mean_size": 31.5}, "HSE06 against r²SCAN+rVV10": {"on_each_member's_sign": {"agree": 6, "disagree": 0}, "on_each_pair's_order": {"agree": 15, "disagree": 0}, "mean_difference": -0.163, "mean_absolute_difference_as_percent_of_the_mean_size": 1.5, "mean_absolute_difference_in_changes_between_members_as_percent_of_their_mean_size": 9.7}}}, {"quantity": "the wurtzite phase's e33, in C/m²", "methods_and_checks": ["DFT, for one domain at 0 K, from structures that the learned potential PET-MAD proposed. Each functional has its own relaxations. Against measurements, the constants e of stress-free cells in r²SCAN+rVV10 had errors of −13 to +24% (14 values) in AlN and its alloys."], "members": [{"member": "n = 0 (Al48N48)", "r²SCAN+rVV10": 1.51, "r²SCAN": 1.46, "PBEsol": 1.59, "LDA": 1.64, "HSE06": 1.53}, {"member": "n = 1 (Al45Mg2VN48)", "r²SCAN+rVV10": 1.55, "r²SCAN": 1.5, "PBEsol": 1.64, "LDA": 1.71, "HSE06": 1.56}, {"member": "n = 2 (Al42Mg4V2N48)", "r²SCAN+rVV10": 1.56, "r²SCAN": 1.51, "PBEsol": 1.64, "LDA": 1.71, "HSE06": 1.55}, {"member": "n = 4 (Al36Mg8V4N48)", "r²SCAN+rVV10": 1.62, "r²SCAN": 1.56, "PBEsol": 1.71, "LDA": 1.8, "HSE06": 1.57}, {"member": "n = 6 (Al30Mg12V6N48)", "note": "Its own record lists a doubt. In r²SCAN+rVV10, r²SCAN, PBEsol and LDA the wurtzite phase's gap is under 0.6 eV, where a functional's error in the gap can weigh heavily on the responses.", "r²SCAN+rVV10": 1.72, "r²SCAN": 1.64, "PBEsol": 1.84, "LDA": 1.97, "HSE06": 1.6}, {"member": "n = 8 (Al24Mg16V8N48)", "note": "Its own record lists a doubt. In PBEsol and LDA the wurtzite phase's gap is under 0.6 eV, where a functional's error in the gap can weigh heavily on the responses.", "r²SCAN+rVV10": 2.13, "r²SCAN": 1.98, "PBEsol": 2.5, "LDA": 2.78, "HSE06": 2.06}], "agreement": {"margin": 0.015, "all methods": {"on_each_member's_sign": {"agree": 6, "disagree": 0}, "on_each_pair's_order": {"agree": 13, "disagree": 0, "too_close_to_tell": 2}}, "r²SCAN against r²SCAN+rVV10": {"on_each_member's_sign": {"agree": 6, "disagree": 0}, "on_each_pair's_order": {"agree": 14, "disagree": 0, "too_close_to_tell": 1}, "mean_difference": -0.0733, "mean_absolute_difference_as_percent_of_the_mean_size": 4.4, "mean_absolute_difference_in_changes_between_members_as_percent_of_their_mean_size": 16.3}, "PBEsol against r²SCAN+rVV10": {"on_each_member's_sign": {"agree": 6, "disagree": 0}, "on_each_pair's_order": {"agree": 14, "disagree": 0, "too_close_to_tell": 1}, "mean_difference": 0.138, "mean_absolute_difference_as_percent_of_the_mean_size": 8.2, "mean_absolute_difference_in_changes_between_members_as_percent_of_their_mean_size": 42.8}, "LDA against r²SCAN+rVV10": {"on_each_member's_sign": {"agree": 6, "disagree": 0}, "on_each_pair's_order": {"agree": 14, "disagree": 0, "too_close_to_tell": 1}, "mean_difference": 0.253, "mean_absolute_difference_as_percent_of_the_mean_size": 15.1, "mean_absolute_difference_in_changes_between_members_as_percent_of_their_mean_size": 79.6}, "HSE06 against r²SCAN+rVV10": {"on_each_member's_sign": {"agree": 6, "disagree": 0}, "on_each_pair's_order": {"agree": 13, "disagree": 0, "too_close_to_tell": 2}, "mean_difference": -0.0367, "mean_absolute_difference_as_percent_of_the_mean_size": 2.8, "mean_absolute_difference_in_changes_between_members_as_percent_of_their_mean_size": 26.7}}}, {"quantity": "the wurtzite phase's d33 with its plane clamped, in pm/V", "methods_and_checks": ["DFT, for one domain at 0 K, from structures that the learned potential PET-MAD proposed. Each functional has its own relaxations. Against measurements, the constants d of stress-free cells in r²SCAN+rVV10 had errors of −22 to +28% (9 values) in AlN and its alloys."], "members": [{"member": "n = 0 (Al48N48)", "r²SCAN+rVV10": 3.92, "r²SCAN": 3.81, "PBEsol": 4.48, "LDA": 4.43, "HSE06": 4.02}, {"member": "n = 1 (Al45Mg2VN48)", "r²SCAN+rVV10": 4.32, "r²SCAN": 4.19, "PBEsol": 4.98, "LDA": 4.96, "HSE06": 4.37}, {"member": "n = 2 (Al42Mg4V2N48)", "r²SCAN+rVV10": 4.61, "r²SCAN": 4.46, "PBEsol": 5.3, "LDA": 5.3, "HSE06": 4.6}, {"member": "n = 4 (Al36Mg8V4N48)", "r²SCAN+rVV10": 5.41, "r²SCAN": 5.21, "PBEsol": 6.28, "LDA": 6.32, "HSE06": 5.24}, {"member": "n = 6 (Al30Mg12V6N48)", "note": "Its own record lists a doubt. In r²SCAN+rVV10, r²SCAN, PBEsol and LDA the wurtzite phase's gap is under 0.6 eV, where a functional's error in the gap can weigh heavily on the responses.", "r²SCAN+rVV10": 6.88, "r²SCAN": 6.52, "PBEsol": 8.16, "LDA": 8.43, "HSE06": 6.39}, {"member": "n = 8 (Al24Mg16V8N48)", "note": "Its own record lists a doubt. In PBEsol and LDA the wurtzite phase's gap is under 0.6 eV, where a functional's error in the gap can weigh heavily on the responses.", "r²SCAN+rVV10": 10.81, "r²SCAN": 9.83, "PBEsol": 15.23, "LDA": 17.2, "HSE06": 10.57}], "agreement": {"margin": 0.05, "all methods": {"on_each_member's_sign": {"agree": 6, "disagree": 0}, "on_each_pair's_order": {"agree": 15, "disagree": 0}}, "r²SCAN against r²SCAN+rVV10": {"on_each_member's_sign": {"agree": 6, "disagree": 0}, "on_each_pair's_order": {"agree": 15, "disagree": 0}, "mean_difference": -0.322, "mean_absolute_difference_as_percent_of_the_mean_size": 5.4, "mean_absolute_difference_in_changes_between_members_as_percent_of_their_mean_size": 11.9}, "PBEsol against r²SCAN+rVV10": {"on_each_member's_sign": {"agree": 6, "disagree": 0}, "on_each_pair's_order": {"agree": 15, "disagree": 0}, "mean_difference": 1.41, "mean_absolute_difference_as_percent_of_the_mean_size": 23.6, "mean_absolute_difference_in_changes_between_members_as_percent_of_their_mean_size": 49.7}, "LDA against r²SCAN+rVV10": {"on_each_member's_sign": {"agree": 6, "disagree": 0}, "on_each_pair's_order": {"agree": 15, "disagree": 0}, "mean_difference": 1.78, "mean_absolute_difference_as_percent_of_the_mean_size": 29.7, "mean_absolute_difference_in_changes_between_members_as_percent_of_their_mean_size": 75.4}, "HSE06 against r²SCAN+rVV10": {"on_each_member's_sign": {"agree": 6, "disagree": 0}, "on_each_pair's_order": {"agree": 15, "disagree": 0}, "mean_difference": -0.127, "mean_absolute_difference_as_percent_of_the_mean_size": 2.9, "mean_absolute_difference_in_changes_between_members_as_percent_of_their_mean_size": 9.3}}}, {"quantity": "the wurtzite phase's thickness coupling kt², in %", "methods_and_checks": ["DFT, for one domain at 0 K, from structures that the learned potential PET-MAD proposed. Each functional has its own relaxations. Against measurements, the coupling of stress-free cells in r²SCAN+rVV10 had errors of −4 to +94% (7 values) in AlN and its alloys."], "members": [{"member": "n = 0 (Al48N48)", "r²SCAN+rVV10": 6.8, "r²SCAN": 6.4, "PBEsol": 7.6, "LDA": 7.9, "HSE06": 7.1}, {"member": "n = 1 (Al45Mg2VN48)", "r²SCAN+rVV10": 7.2, "r²SCAN": 6.8, "PBEsol": 8.0, "LDA": 8.5, "HSE06": 7.3}, {"member": "n = 2 (Al42Mg4V2N48)", "r²SCAN+rVV10": 7.4, "r²SCAN": 7.0, "PBEsol": 8.3, "LDA": 8.8, "HSE06": 7.4}, {"member": "n = 4 (Al36Mg8V4N48)", "r²SCAN+rVV10": 8.3, "r²SCAN": 7.7, "PBEsol": 9.3, "LDA": 9.9, "HSE06": 7.9}, {"member": "n = 6 (Al30Mg12V6N48)", "note": "Its own record lists a doubt. In r²SCAN+rVV10, r²SCAN, PBEsol and LDA the wurtzite phase's gap is under 0.6 eV, where a functional's error in the gap can weigh heavily on the responses.", "r²SCAN+rVV10": 9.5, "r²SCAN": 8.6, "PBEsol": 10.7, "LDA": 11.9, "HSE06": 8.5}, {"member": "n = 8 (Al24Mg16V8N48)", "note": "Its own record lists a doubt. In PBEsol and LDA the wurtzite phase's gap is under 0.6 eV, where a functional's error in the gap can weigh heavily on the responses.", "r²SCAN+rVV10": 16.0, "r²SCAN": 13.9, "PBEsol": 21.6, "LDA": 25.6, "HSE06": 15.7}], "agreement": {"margin": 0.15, "all methods": {"on_each_member's_sign": {"agree": 6, "disagree": 0}, "on_each_pair's_order": {"agree": 14, "disagree": 0, "too_close_to_tell": 1}}, "r²SCAN against r²SCAN+rVV10": {"on_each_member's_sign": {"agree": 6, "disagree": 0}, "on_each_pair's_order": {"agree": 15, "disagree": 0}, "mean_difference": -0.8, "mean_absolute_difference_as_percent_of_the_mean_size": 8.7, "mean_absolute_difference_in_changes_between_members_as_percent_of_their_mean_size": 19.0}, "PBEsol against r²SCAN+rVV10": {"on_each_member's_sign": {"agree": 6, "disagree": 0}, "on_each_pair's_order": {"agree": 15, "disagree": 0}, "mean_difference": 1.72, "mean_absolute_difference_as_percent_of_the_mean_size": 18.7, "mean_absolute_difference_in_changes_between_members_as_percent_of_their_mean_size": 47.0}, "LDA against r²SCAN+rVV10": {"on_each_member's_sign": {"agree": 6, "disagree": 0}, "on_each_pair's_order": {"agree": 15, "disagree": 0}, "mean_difference": 2.9, "mean_absolute_difference_as_percent_of_the_mean_size": 31.5, "mean_absolute_difference_in_changes_between_members_as_percent_of_their_mean_size": 85.5}, "HSE06 against r²SCAN+rVV10": {"on_each_member's_sign": {"agree": 6, "disagree": 0}, "on_each_pair's_order": {"agree": 14, "disagree": 0, "too_close_to_tell": 1}, "mean_difference": -0.217, "mean_absolute_difference_as_percent_of_the_mean_size": 3.8, "mean_absolute_difference_in_changes_between_members_as_percent_of_their_mean_size": 15.4}}}, {"quantity": "the wurtzite phase's C33, in GPa", "methods_and_checks": ["DFT, for one domain at 0 K, from structures that the learned potential PET-MAD proposed. Each functional has its own relaxations. Against measurements, the stiffness of stress-free cells in r²SCAN+rVV10 had errors of −16 to +14% (19 values) in AlN and its alloys."], "members": [{"member": "n = 0 (Al48N48)", "r²SCAN+rVV10": 384.0, "r²SCAN": 384.0, "PBEsol": 354.0, "LDA": 371.0, "HSE06": 381.0}, {"member": "n = 1 (Al45Mg2VN48)", "r²SCAN+rVV10": 359.0, "r²SCAN": 359.0, "PBEsol": 329.0, "LDA": 344.0, "HSE06": 356.0}, {"member": "n = 2 (Al42Mg4V2N48)", "r²SCAN+rVV10": 338.0, "r²SCAN": 338.0, "PBEsol": 310.0, "LDA": 323.0, "HSE06": 337.0}, {"member": "n = 4 (Al36Mg8V4N48)", "r²SCAN+rVV10": 299.0, "r²SCAN": 299.0, "PBEsol": 273.0, "LDA": 284.0, "HSE06": 299.0}, {"member": "n = 6 (Al30Mg12V6N48)", "note": "Its own record lists a doubt. In r²SCAN+rVV10, r²SCAN, PBEsol and LDA the wurtzite phase's gap is under 0.6 eV, where a functional's error in the gap can weigh heavily on the responses.", "r²SCAN+rVV10": 250.0, "r²SCAN": 251.0, "PBEsol": 225.0, "LDA": 233.0, "HSE06": 251.0}, {"member": "n = 8 (Al24Mg16V8N48)", "note": "Its own record lists a doubt. In PBEsol and LDA the wurtzite phase's gap is under 0.6 eV, where a functional's error in the gap can weigh heavily on the responses.", "r²SCAN+rVV10": 197.0, "r²SCAN": 201.0, "PBEsol": 164.0, "LDA": 162.0, "HSE06": 195.0}], "agreement": {"margin": 1.5, "all methods": {"on_each_member's_sign": {"agree": 6, "disagree": 0}, "on_each_pair's_order": {"agree": 15, "disagree": 0}}, "r²SCAN against r²SCAN+rVV10": {"on_each_member's_sign": {"agree": 6, "disagree": 0}, "on_each_pair's_order": {"agree": 15, "disagree": 0}, "mean_difference": 0.833, "mean_absolute_difference_as_percent_of_the_mean_size": 0.3, "mean_absolute_difference_in_changes_between_members_as_percent_of_their_mean_size": 1.8}, "PBEsol against r²SCAN+rVV10": {"on_each_member's_sign": {"agree": 6, "disagree": 0}, "on_each_pair's_order": {"agree": 15, "disagree": 0}, "mean_difference": -28.7, "mean_absolute_difference_as_percent_of_the_mean_size": 9.4, "mean_absolute_difference_in_changes_between_members_as_percent_of_their_mean_size": 4.2}, "LDA against r²SCAN+rVV10": {"on_each_member's_sign": {"agree": 6, "disagree": 0}, "on_each_pair's_order": {"agree": 15, "disagree": 0}, "mean_difference": -18.3, "mean_absolute_difference_as_percent_of_the_mean_size": 6.0, "mean_absolute_difference_in_changes_between_members_as_percent_of_their_mean_size": 8.9}, "HSE06 against r²SCAN+rVV10": {"on_each_member's_sign": {"agree": 6, "disagree": 0}, "on_each_pair's_order": {"agree": 15, "disagree": 0}, "mean_difference": -1.33, "mean_absolute_difference_as_percent_of_the_mean_size": 0.5, "mean_absolute_difference_in_changes_between_members_as_percent_of_their_mean_size": 2.3}}}]}